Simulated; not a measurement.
{"formula": "Ca2MgBiSb", "space_group": "Cmc2_1", "property": "Pockels effect", "method": {"name": "r²SCAN perturbation theory for χ⁽²⁾, the Raman tensors and the Born charges, and r²SCAN+rVV10 finite displacements for the vibrations at Γ, in a clamped cell at 0 K and at low optical frequency", "program": "The DFT code, with our own scripts for combining those by Veithen, Gonze and Ghosez's formula", "known_error": "In our tests on three crystals whose gaps in r²SCAN are under 1.5 eV, CdSe's r was 0.9 times the measured one, GaAs's 1.4 times, and CuCl's had the wrong sign."}, "notes": ["r is in Voigt's notation, with x, y and z along a, b and c. Symmetry gives the entries that aren't listed, and all change sign in the inverted crystal.", "Each largest value is over all polarisations of the light and directions of the field. The field's sense, which isn't given, is the one that makes r positive, and its parts' signs follow that.", "A field E changes the refractive index n by −n³rE/2.", "A direction in square brackets is a lattice vector's.", "If spin–orbit coupling, which this response leaves out, makes the real gap narrower than r²SCAN's is without it, the electrons' response is probably larger, and if it closes or inverts the gap these values don't hold.", "The tests that give the known error had no compound of Bi.", "The remaining notes are on the crystal's structure and ground state.", "The ground state's two gaps alone don't show whether spin–orbit coupling has inverted the bands.", "Without spin–orbit coupling, the gap in r²SCAN+rVV10 of a compound of Pb, Bi or Po can be far wider than the real one, as it is in PbTe and Bi₂Te₃.", "With spin–orbit coupling a gap in r²SCAN+rVV10 is usually too narrow, unless the bands are inverted, so it needn't be nearer the real one than the gap without."], "structure": {"cell": {"a": 4.685, "b": 17.576, "c": 7.301}, "sites": [["Ca", "4a", 0, 0.0218, 0], ["Ca", "4a", 0, 0.1953, 0.3023], ["Mg", "4a", 0, 0.4012, 0.1681], ["Bi", "4a", 0, 0.1784, 0.777], ["Sb", "4a", 0, 0.4356, 0.7814]], "relaxed_in": "r²SCAN+rVV10", "starting_structure": "a calculated one from the Open Quantum Materials Database"}, "values": {"largest_r_pm_per_V": 3.11, "largest_n3r_pm_per_V": 104, "largest_n3r_over_the_permittivity_along_the_field_pm_per_V": 4.47, "of_the_largest_r": {"light_polarised": "at θ = 53° from z and φ = 90° from x", "field": "at θ = 19° from z and φ = 90° from x", "electrons_part_pm_per_V": 0.86, "ions_part_pm_per_V": 2.25, "clamped_permittivity_along_the_field": 23.9, "vibrations_that_give_most": [{"frequency_cm-1": 60, "part_pm_per_V": 2.8, "kinetic_energy": "44% on Bi, 39% on Ca and 15% on Sb"}, {"frequency_cm-1": 143, "part_pm_per_V": -0.63, "kinetic_energy": "84% on Ca and 10% on Mg"}]}, "of_the_largest_n3r": {"light_polarised": "along [011]", "field": "at θ = 14° from z and φ = 90° from x", "refractive_index": 3.233, "r_pm_per_V": 3.07, "electrons_part_pm_per_V": 0.86, "ions_part_pm_per_V": 2.22, "vibrations_that_give_most": [{"frequency_cm-1": 60, "part_pm_per_V": 2.47, "kinetic_energy": "44% on Bi, 39% on Ca and 15% on Sb"}, {"frequency_cm-1": 143, "part_pm_per_V": -0.52, "kinetic_energy": "84% on Ca and 10% on Mg"}]}, "of_the_largest_n3r_over_the_permittivity": {"light_polarised": "at θ = 53° from z and φ = 90° from x", "field": "at θ = 36° from z and φ = 90° from x", "refractive_index": 3.219, "r_pm_per_V": 2.97, "electrons_part_pm_per_V": 0.98, "ions_part_pm_per_V": 1.99, "clamped_permittivity_along_the_field": 22.2, "vibrations_that_give_most": [{"frequency_cm-1": 60, "part_pm_per_V": 2.41, "kinetic_energy": "44% on Bi, 39% on Ca and 15% on Sb"}, {"frequency_cm-1": 143, "part_pm_per_V": -0.54, "kinetic_energy": "84% on Ca and 10% on Mg"}]}, "r_pm_per_V": {"r23": 3.01, "r33": 2.81, "r13": 1.33, "r51": -1.07, "r42": 1.04}, "electrons_parts_pm_per_V": {"r23": 0.81, "r33": 0.32, "r13": -0.72, "r51": -0.73, "r42": 0.84}, "ions_parts_pm_per_V": {"r23": 2.21, "r33": 2.49, "r13": 2.05, "r51": -0.34, "r42": 0.21}, "refractive_indices_for_light_polarised": {"along a": 3.213, "along b": 3.241, "along c": 3.182}}, "ground_state": {"method": "r²SCAN+rVV10", "program": "dft", "energy_above_hull_meV_per_atom": 0, "magnetic_order": "none"}, "notes_on_the_results": {"notes": ["The electrons' response keeps r²SCAN's own gap, which is about 0.6 eV on its k-mesh, though a mesh can miss the band edges. The cell is clamped, as above its acoustic resonances, so the part that a piezoelectric strain adds is left out."]}, "run_times": {"this_property": ["r²SCAN DFPT Raman tensors and χ⁽²⁾ with their ground state (10 atoms, 36 k-points, 576-point k-mesh for the density and further k-points of its own for the field's response): 17 min on 16 vCPUs (AMD EPYC).", "r²SCAN+rVV10 finite-difference Γ-point phonons with their ground state (10 atoms, 120 k-points): 1.8 min on 16 vCPUs (AMD EPYC).", "r²SCAN DFPT permittivity and Born charges with their ground state (10 atoms, 120 k-points, 360-point k-mesh for the density and further k-points of its own for the field's response): 82 s on 16 vCPUs (AMD EPYC).", "Together these used 5.5 vCPU-hours."]}}